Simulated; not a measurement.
{"material": "amorphous SiO₂/largely crystalline HfO₂ with an oxide layer of 50% Ga and 50% Sr", "family": "dipole layers between amorphous silica and largely crystalline hafnia", "design": {"dopant": "Sr", "codopant": "Ga", "share": 50}, "added_cations_1e14_per_cm2": {"Ga": 3.63, "Sr": 3.63}, "method": "Learned potentials made this structure. NEP89 quenched the two films, and PET-MAD relaxed them, and then, with every mass set to 25 u, melted the middle of the stack at 5000 K, held it at 3200 K for 4.5 ps, cooled it to 1400 K in 9 ps and then to 100 K, and relaxed it. r²SCAN at 500 eV (PAW, Γ point, dipole correction) then relaxed it for up to 12 steps, towards 0.12 eV/Å. Atoms tagged 0 stayed where the potentials put them, and those tagged 2 moved as one body. The undoped stacks' and crystalline oxides' values were calculated beforehand in the DFT code, with the same PAW files. A threshold shift is the vacuum step of a blank, which is the same stack with a layer of HfO₂, less this stack's.", "check_against_measurements": "This method missed its check: for six elements, differences between mean shifts were 0.32 V off, where 0.25 was allowed and predicting no change gives 0.44. That supports a large change's direction, and not its size. The other quantities are unchecked. No measured shift was compared for Ga. Measured with Sr alone, in other stacks: the most negative of five caps of unknown dose (Kirsch et al., Applied Physics Letters, 2008), whose shifts were 0.25 to 0.6 V in size (Sivasubramani et al., VLSI Symposium 2007).", "limits": "There is no silicon channel, gate metal or fixed charge, and the layer was put at the interface by hand. The potentials have no explicit long-range electrostatics. PET-MAD's energies favour large dipoles more than r²SCAN's do, so it probably exaggerates differences between layers. The slab's free faces can set its gap. The melt's height is fixed by an assumed volume for each oxide, which the added thickness mostly repeats.", "note": "This is one small glass. Its step scatters from glass to glass by 0.6 to 1.2 V, depending on the layer, so only the mean of many is a prediction. A state's shares are as the DFT code divides it among the atoms, and another division would give other shares.", "zero_of_the_shifts": "The blank only adds HfO₂ to HfO₂, which should shift nothing, yet its vacuum step lies 0.26 ± 0.05 V from that of the stack with no layer, for an unknown cause. So the zero of these shifts is unsure by about that much, and those from the blank were mostly more negative than the measured ones.", "threshold_shift_of_all_cells_V": {"mean": -0.615, "standard_error": 0.08, "cells": 128, "mean_from_the_stack_with_no_layer": -0.35}, "r2SCAN": {"vacuum_step_hafnia_less_silica_eV": -1.384, "slab_gap_eV": 3.744, "highest_filled_state_shares": {"O": 0.93, "Si": 0.0, "Hf": 0.02, "Sr": 0.04, "Ga": 0.01}, "lowest_empty_state_shares": {"O": 0.6, "Si": 0.07, "Hf": 0.07, "Sr": 0.17, "Ga": 0.1}, "threshold_shift_V": -0.56, "largest_force_left_eV_per_angstrom": 0.261, "dopants": {"Ga": {"effective_coordination_number": 4.1, "oxygen_bond_angstrom": 1.879, "share_of_its_oxygens_on_Si": 0.25, "share_of_its_oxygens_on_Hf": 0.75}, "Sr": {"effective_coordination_number": 4.97, "oxygen_bond_angstrom": 2.521, "share_of_its_oxygens_on_Si": 0.5, "share_of_its_oxygens_on_Hf": 0.56}}, "Si_O_Si_bridges": 44, "oxygens_on_one_Si": 8, "O_O_bonds": 0}, "structure_from_the_learned_potentials": {"cell_angstrom": [10.5, 10.5, 29.0], "elements": "O O O O O Si Si O Si Si Si Si O O O O O O Si O O O Si O Si Si O Si Si O O O O O O Si O O O O Si O O O O Si Si Si O O O Si Si Si O O O O O O O Si O O O Si O O Si Si O O Hf Hf O Hf Hf O Hf O O O O O Hf O O O O Hf O O Hf Hf Hf Hf Hf O Hf O O Hf Hf O O O O O O O O Hf O O Hf O Hf O O O O O Hf O O Hf O O O O O Hf O O O O Hf O Hf O O O Hf O O O O Sr Ga Ga O Sr O O O O Sr Ga O Ga Sr O", "tags": "111000101010110100111100010011000101110011101011010100111101110001110000212121122211121111122121111122212111222222222221211111122122211121121222111111111111111111", "positions_angstrom": [[7.835, 0.899, 10.061], [1.193, 7.791, 9.773], [7.406, 0.347, 12.6], [3.056, 2.138, 5.318], [9.836, 2.84, 7.611], [6.588, 8.017, 8.568], [8.974, 6.549, 12.375], [6.633, 6.939, 7.364], [2.712, 8.262, 9.38], [5.746, 5.693, 6.876], [5.38, 3.542, 11.182], [9.728, 3.36, 6.057], [9.198, 9.604, 10.674], [3.749, 1.009, 18.92], [7.892, 8.933, 8.413], [2.085, 0.59, 11.336], [4.562, 0.267, 6.486], [6.863, 2.815, 7.551], [6.194, 6.514, 11.331], [1.41, 3.078, 12.016], [5.988, 2.554, 12.346], [6.243, 7.244, 9.917], [1.737, 2.535, 6.152], [1.404, 1.349, 7.228], [3.181, 6.99, 6.731], [0.616, 6.286, 10.026], [0.522, 5.616, 8.56], [4.098, 9.515, 7.352], [8.611, 0.452, 11.461], [2.873, 9.534, 13.284], [2.936, 9.624, 8.504], [5.341, 8.984, 8.241], [10.031, 4.957, 6.182], [9.933, 1.268, 12.004], [1.696, 6.51, 6.33], [0.9, 1.671, 11.282], [3.352, 8.718, 10.795], [5.456, 4.81, 13.763], [3.284, 7.019, 8.366], [5.412, 4.876, 8.237], [3.24, 9.999, 11.843], [0.522, 1.842, 9.715], [6.352, 4.859, 11.207], [1.871, 3.975, 6.92], [3.309, 0.37, 16.245], [6.883, 3.196, 5.956], [2.412, 4.38, 11.852], [4.498, 1.215, 15.55], [3.531, 8.483, 6.23], [3.818, 3.844, 11.266], [0.426, 2.668, 5.196], [4.37, 5.967, 13.517], [5.512, 3.273, 8.351], [0.095, 1.511, 8.184], [9.757, 6.292, 10.934], [7.46, 7.121, 12.111], [1.715, 5.437, 10.87], [9.736, 7.531, 13.367], [6.562, 4.777, 5.827], [4.729, 0.285, 11.707], [7.616, 2.728, 14.531], [8.574, 10.153, 9.221], [9.449, 0.382, 8.086], [4.343, 6.039, 6.151], [8.344, 2.953, 5.349], [5.823, 0.926, 12.686], [5.598, 2.729, 9.834], [2.862, 5.26, 13.173], [0.892, 5.282, 7.022], [4.426, 1.811, 6.109], [4.299, 2.592, 7.532], [5.72, 2.302, 5.261], [7.482, 1.741, 23.374], [0.58, 3.015, 19.529], [2.23, 0.598, 23.793], [0.328, 8.199, 19.571], [3.982, 1.748, 23.373], [5.763, 9.414, 20.078], [7.559, 3.132, 16.474], [2.226, 5.851, 23.801], [0.479, 3.001, 21.795], [9.23, 8.291, 23.742], [5.677, 6.881, 19.869], [0.261, 9.744, 18.085], [4.167, 2.782, 19.69], [5.734, 0.597, 23.796], [2.356, 3.707, 20.154], [4.23, 6.62, 17.74], [2.339, 8.127, 16.444], [7.648, 2.696, 19.845], [9.345, 1.66, 19.604], [0.477, 5.526, 21.986], [3.977, 7.001, 23.371], [2.233, 10.48, 17.986], [9.23, 9.659, 22.264], [5.792, 5.41, 18.425], [7.464, 8.105, 19.628], [5.742, 4.145, 20.202], [9.188, 5.476, 18.547], [7.483, 6.651, 18.025], [9.227, 5.849, 23.804], [0.479, 1.744, 23.374], [5.731, 9.662, 22.268], [6.116, 1.597, 19.383], [5.729, 5.853, 23.8], [9.152, 6.899, 20.021], [5.367, 0.632, 14.215], [10.349, 7.06, 17.844], [7.482, 0.276, 21.976], [5.729, 3.04, 23.748], [9.23, 3.036, 23.756], [2.229, 9.665, 22.265], [2.226, 8.292, 23.737], [0.478, 8.252, 21.784], [7.48, 6.998, 23.373], [0.478, 0.279, 21.978], [9.229, 4.408, 22.281], [7.489, 2.999, 21.795], [5.726, 8.294, 23.743], [2.117, 9.415, 20.039], [3.98, 8.253, 21.785], [0.489, 4.497, 18.185], [1.758, 6.327, 17.191], [8.97, 4.494, 16.424], [2.043, 6.93, 19.311], [5.535, 10.406, 18.246], [2.678, 4.813, 16.248], [7.484, 8.248, 21.786], [3.978, 5.526, 21.988], [3.912, 9.148, 18.214], [3.983, 0.279, 21.98], [5.729, 4.414, 22.278], [2.231, 3.039, 23.748], [7.58, 9.682, 18.146], [9.307, 4.169, 20.174], [7.505, 4.04, 18.403], [0.478, 7.0, 23.37], [4.152, 6.985, 14.712], [3.824, 7.833, 19.667], [9.228, 0.592, 23.794], [9.169, 9.431, 20.133], [7.481, 5.525, 21.987], [2.226, 4.412, 22.277], [3.981, 3.001, 21.791], [0.632, 6.056, 15.55], [4.817, 6.74, 12.132], [5.776, 1.383, 16.614], [8.918, 6.662, 15.539], [9.179, 0.211, 18.434], [4.224, 8.004, 16.356], [5.677, 9.109, 16.416], [7.454, 10.409, 15.441], [8.612, 1.459, 17.0], [3.936, 2.648, 15.11], [6.047, 4.624, 16.359], [4.39, 3.846, 18.085], [0.698, 3.589, 15.792], [7.119, 4.116, 13.515], [8.61, 5.146, 13.207], [4.287, 4.069, 16.201], [1.666, 7.665, 14.027], [1.284, 1.766, 18.153]]}, "structure_after_r2SCAN": {"cell_angstrom": [10.5, 10.5, 29.0], "elements": "O O O O O Si Si O Si Si Si Si O O O O O O Si O O O Si O Si Si O Si Si O O O O O O Si O O O O Si O O O O Si Si Si O O O Si Si Si O O O O O O O Si O O O Si O O Si Si O O Hf Hf O Hf Hf O Hf O O O O O Hf O O O O Hf O O Hf Hf Hf Hf Hf O Hf O O Hf Hf O O O O O O O O Hf O O Hf O Hf O O O O O Hf O O Hf O O O O O Hf O O O O Hf O Hf O O O Hf O O O O Sr Ga Ga O Sr O O O O Sr Ga O Ga Sr O", "tags": "111000101010110100111100010011000101110011101011010100111101110001110000212121122211121111122121111122212111222222222221211111122122211121121222111111111111111111", "positions_angstrom": [[7.981, 0.855, 10.106], [1.275, 7.71, 9.857], [7.674, 0.074, 12.518], [3.056, 2.138, 5.318], [9.836, 2.84, 7.611], [6.588, 8.017, 8.568], [9.166, 6.379, 12.53], [6.633, 6.939, 7.364], [2.75, 8.244, 9.39], [5.746, 5.693, 6.876], [5.622, 3.364, 11.217], [9.728, 3.36, 6.057], [9.402, 9.532, 10.566], [4.584, 0.395, 18.828], [7.892, 8.933, 8.413], [2.304, 0.556, 11.223], [4.562, 0.267, 6.486], [6.863, 2.815, 7.551], [6.428, 6.341, 11.278], [1.589, 3.003, 11.977], [6.211, 2.293, 12.301], [6.361, 7.22, 9.936], [1.737, 2.535, 6.152], [1.404, 1.349, 7.228], [3.181, 6.99, 6.731], [0.789, 6.163, 10.072], [0.522, 5.616, 8.56], [4.098, 9.515, 7.352], [8.856, 0.348, 11.417], [2.965, 9.533, 13.252], [2.936, 9.624, 8.504], [5.341, 8.984, 8.241], [10.031, 4.957, 6.182], [10.171, 1.128, 11.994], [1.696, 6.51, 6.33], [1.086, 1.604, 11.229], [3.474, 8.638, 10.777], [5.596, 4.488, 13.762], [3.284, 7.019, 8.366], [5.412, 4.876, 8.237], [3.401, 9.936, 11.805], [0.588, 1.823, 9.698], [6.554, 4.705, 11.109], [1.871, 3.975, 6.92], [4.051, -0.278, 16.202], [6.883, 3.196, 5.956], [2.632, 4.273, 11.792], [5.151, 0.699, 15.566], [3.531, 8.483, 6.23], [4.05, 3.666, 11.366], [0.426, 2.668, 5.196], [4.6, 5.727, 13.486], [5.512, 3.273, 8.351], [0.095, 1.511, 8.184], [10.071, 6.075, 11.163], [7.72, 6.937, 12.037], [2.005, 5.278, 10.704], [9.877, 7.399, 13.559], [6.562, 4.777, 5.827], [4.938, 0.086, 11.683], [8.039, 2.334, 14.397], [8.632, 10.108, 9.21], [9.449, 0.382, 8.086], [4.343, 6.039, 6.151], [8.344, 2.953, 5.349], [6.101, 0.688, 12.612], [5.664, 2.638, 9.793], [3.048, 5.167, 13.12], [0.892, 5.282, 7.022], [4.426, 1.811, 6.109], [4.299, 2.592, 7.532], [5.72, 2.302, 5.261], [8.326, 1.019, 23.31], [1.409, 2.355, 19.429], [3.073, -0.124, 23.729], [1.145, 7.557, 19.546], [4.825, 1.026, 23.309], [6.601, 8.719, 20.008], [8.446, 2.403, 16.32], [3.07, 5.129, 23.737], [1.323, 2.279, 21.73], [10.073, 7.569, 23.678], [6.506, 6.174, 19.841], [1.049, 9.12, 18.051], [4.993, 2.162, 19.571], [6.578, -0.125, 23.732], [3.195, 3.035, 20.061], [5.139, 6.067, 17.624], [3.02, 7.738, 16.637], [8.431, 2.091, 19.753], [10.089, 1.042, 19.304], [1.321, 4.804, 21.922], [4.821, 6.279, 23.307], [3.046, 9.786, 17.942], [10.074, 8.937, 22.2], [6.638, 4.832, 18.359], [8.322, 7.474, 19.593], [6.606, 3.466, 20.118], [10.019, 4.811, 18.518], [8.325, 6.009, 17.976], [10.071, 5.127, 23.74], [1.322, 1.022, 23.31], [6.574, 8.94, 22.204], [6.965, 0.942, 19.266], [6.573, 5.131, 23.736], [9.976, 6.186, 20.001], [5.812, 0.198, 14.13], [11.122, 6.442, 17.854], [8.326, -0.446, 21.912], [6.572, 2.318, 23.684], [10.074, 2.314, 23.692], [3.072, 8.943, 22.2], [3.07, 7.57, 23.673], [1.322, 7.53, 21.72], [8.324, 6.276, 23.309], [1.322, -0.443, 21.914], [10.073, 3.686, 22.217], [8.332, 2.277, 21.731], [6.569, 7.572, 23.679], [2.954, 8.753, 19.973], [4.824, 7.531, 21.72], [1.317, 3.869, 18.121], [2.495, 5.847, 17.111], [9.845, 3.765, 16.277], [2.899, 6.29, 19.248], [6.406, 9.792, 18.139], [3.478, 4.408, 16.163], [8.328, 7.526, 21.722], [4.822, 4.804, 21.924], [4.799, 8.54, 18.176], [4.826, -0.443, 21.916], [6.573, 3.692, 22.214], [3.075, 2.317, 23.684], [8.409, 9.037, 18.111], [10.114, 3.475, 20.095], [8.287, 3.381, 18.219], [1.321, 6.278, 23.306], [4.493, 6.789, 14.663], [4.685, 7.189, 19.606], [10.072, -0.13, 23.73], [9.998, 8.725, 20.106], [8.325, 4.803, 21.923], [3.07, 3.69, 22.213], [4.825, 2.279, 21.727], [1.348, 5.672, 15.499], [5.082, 6.534, 12.144], [6.518, 0.797, 16.52], [9.567, 6.1, 15.644], [9.975, -0.397, 18.135], [4.936, 7.546, 16.345], [6.472, 8.538, 16.286], [8.023, 9.742, 14.963], [9.44, 0.658, 16.58], [4.493, 2.123, 15.248], [6.897, 4.11, 16.016], [5.294, 3.266, 17.947], [1.642, 3.004, 15.718], [7.349, 3.979, 14.047], [8.742, 5.044, 13.432], [5.065, 3.626, 16.093], [2.054, 7.598, 14.165], [2.11, 1.119, 18.082]]}, "run_times": ["melt and quench of 2 cells with the learned potential PET-MAD, 64 runs (162 atoms): 2,303 to 5,479 s each on 4 vCPUs (AMD EPYC, Intel Xeon).", "r²SCAN relaxation, 128 runs (162 atoms): 106 to 926 s each on 16 vCPUs (AMD EPYC, Intel Xeon).", "HSE06 single point, 4 runs (162 atoms): 407 to 569 s each on 16 vCPUs (AMD EPYC)."]}